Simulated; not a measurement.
{"series": "Ions by the loss of X from Ti(OMe)X, in the gas", "what_changes": "the ligand X", "about": "These values are gathered from the members' own records, and the series may have further members that aren't given here. A pair of members is compared in the methods that have both. The methods disagree on it if two put it in opposite orders, each by more than any stated margin, and it's otherwise too close to tell if one is within that margin. Signs are counted likewise. A percentage is null where the mean size is within the margin. Agreement between methods doesn't show that they're right.", "quantities": [{"quantity": "the threshold at 0 K of dissociative attachment, with the electron on what is lost, in eV", "methods_and_checks": ["A threshold is the least energy that an electron has to bring for the parts at rest, with no barrier or resonance calculated, and a negative one means that the step gives out energy. Single points in PySCF, in a triple-zeta basis with diffuse functions (quadruple zeta for CCSD(T)), on ωB97X-D3(BJ) structures, with a shared spin–orbit shift and, unless the value is vertical, zero-point energy. A member may never have been made. Each ion has the lowest form that any start reached. Other isomers weren't searched for, and may lie lower. Thresholds of attachment aren't checked against measurements."], "members": [{"member": "e⁻ + TiCp(OMe) → Ti(OMe) + Cp⁻ (X = Cp)", "note": "The methods disagree on the spin of Ti(OMe): the doublet is lower in ωB97M-V, by up to 0.06 eV. The relaxed Ti(OMe) is taken as the quartet in every method.", "ωB97M-V": 2.79, "PBE0-D3(BJ)": 2.77, "r²SCAN-D4": 2.77, "B2GP-PLYP-D3(BJ)": 2.9, "CCSD(T)": 3.09}, {"member": "e⁻ + Ti(C5Me5)(OMe) → Ti(OMe) + C5Me5⁻ (X = C5Me5, pentamethylcyclopentadienyl)", "note": "The methods disagree on the spin of Ti(OMe): the doublet is lower in ωB97M-V, by up to 0.06 eV. The relaxed Ti(OMe) is taken as the quartet in every method.", "ωB97M-V": 3.06, "PBE0-D3(BJ)": 3.06, "r²SCAN-D4": 3.02, "B2GP-PLYP-D3(BJ)": 3.26}, {"member": "e⁻ + TiCl(OMe) → Ti(OMe) + Cl⁻ (X = Cl)", "note": "The methods disagree on the spin of Ti(OMe): the doublet is lower in ωB97M-V, by up to 0.06 eV. The relaxed Ti(OMe) is taken as the quartet in every method.", "ωB97M-V": 1.69, "PBE0-D3(BJ)": 1.69, "r²SCAN-D4": 1.73, "B2GP-PLYP-D3(BJ)": 1.87, "CCSD(T)": 1.92}, {"member": "e⁻ + Ti(OMe)2 → Ti(OMe) + OCH3⁻ (X = OMe, methoxo)", "note": "The methods disagree on the spin of Ti(OMe): the doublet is lower in ωB97M-V, by up to 0.06 eV. The relaxed Ti(OMe) is taken as the quartet in every method.", "ωB97M-V": 3.41, "PBE0-D3(BJ)": 3.39, "r²SCAN-D4": 3.45, "B2GP-PLYP-D3(BJ)": 3.63, "CCSD(T)": 3.73}], "agreement": {"margin": 0.05, "all methods": {"on_each_member's_sign": {"agree": 4, "disagree": 0}, "on_each_pair's_order": {"agree": 6, "disagree": 0}}, "PBE0-D3(BJ) against ωB97M-V": {"on_each_member's_sign": {"agree": 4, "disagree": 0}, "on_each_pair's_order": {"agree": 6, "disagree": 0}, "mean_difference": -0.01, "mean_absolute_difference_as_percent_of_the_mean_size": 0.4, "mean_absolute_difference_in_changes_between_members_as_percent_of_their_mean_size": 1.5}, "r²SCAN-D4 against ωB97M-V": {"on_each_member's_sign": {"agree": 4, "disagree": 0}, "on_each_pair's_order": {"agree": 6, "disagree": 0}, "mean_difference": 0.005, "mean_absolute_difference_as_percent_of_the_mean_size": 1.3, "mean_absolute_difference_in_changes_between_members_as_percent_of_their_mean_size": 5.5}, "B2GP-PLYP-D3(BJ) against ωB97M-V": {"on_each_member's_sign": {"agree": 4, "disagree": 0}, "on_each_pair's_order": {"agree": 6, "disagree": 0}, "mean_difference": 0.177, "mean_absolute_difference_as_percent_of_the_mean_size": 6.5, "mean_absolute_difference_in_changes_between_members_as_percent_of_their_mean_size": 6.4}, "CCSD(T) against ωB97M-V": {"on_each_member's_sign": {"agree": 3, "disagree": 0}, "on_each_pair's_order": {"agree": 3, "disagree": 0}, "mean_difference": 0.283, "mean_absolute_difference_as_percent_of_the_mean_size": 10.8, "mean_absolute_difference_in_changes_between_members_as_percent_of_their_mean_size": 5.2}}}, {"quantity": "the threshold at 0 K of dissociative ionisation, in eV", "methods_and_checks": ["A threshold is the least energy that an electron has to bring for the parts at rest, with no barrier or resonance calculated, and a negative one means that the step gives out energy. Single points in PySCF, in a triple-zeta basis with diffuse functions (quadruple zeta for CCSD(T)), on ωB97X-D3(BJ) structures, with a shared spin–orbit shift and, unless the value is vertical, zero-point energy. A member may never have been made. Each ion has the lowest form that any start reached. Other isomers weren't searched for, and may lie lower. The check that follows covers only the members that are marked as within it. On 16 measured thresholds of dissociative ionisation (of halomethanes, three hydrides and three carbonyls), ωB97M-V is off by a mean of 0.25 eV (2.1%), which passes the limit of 3% that was set beforehand, as do its trends."], "members": [{"member": "e⁻ + TiCp(OMe) → Ti(OMe)⁺ + Cp + 2 e⁻ (X = Cp)", "ωB97M-V": 10.62, "PBE0-D3(BJ)": 10.61, "r²SCAN-D4": 10.5, "B2GP-PLYP-D3(BJ)": 10.71, "CCSD(T)": 10.9}, {"member": "e⁻ + Ti(C5Me5)(OMe) → Ti(OMe)⁺ + C5Me5 + 2 e⁻ (X = C5Me5, pentamethylcyclopentadienyl)", "ωB97M-V": 10.36, "PBE0-D3(BJ)": 10.36, "r²SCAN-D4": 10.22, "B2GP-PLYP-D3(BJ)": 10.55}, {"member": "e⁻ + TiCl(OMe) → Ti(OMe)⁺ + Cl + 2 e⁻ (X = Cl)", "ωB97M-V": 11.32, "PBE0-D3(BJ)": 11.32, "r²SCAN-D4": 11.34, "B2GP-PLYP-D3(BJ)": 11.36, "CCSD(T)": 11.44}, {"member": "e⁻ + Ti(OMe)2 → Ti(OMe)⁺ + OCH3 + 2 e⁻ (X = OMe, methoxo)", "ωB97M-V": 10.92, "PBE0-D3(BJ)": 10.87, "r²SCAN-D4": 10.87, "B2GP-PLYP-D3(BJ)": 11.1, "CCSD(T)": 11.27}], "agreement": {"margin": 0.05, "all methods": {"on_each_member's_sign": {"agree": 4, "disagree": 0}, "on_each_pair's_order": {"agree": 6, "disagree": 0}}, "PBE0-D3(BJ) against ωB97M-V": {"on_each_member's_sign": {"agree": 4, "disagree": 0}, "on_each_pair's_order": {"agree": 6, "disagree": 0}, "mean_difference": -0.015, "mean_absolute_difference_as_percent_of_the_mean_size": 0.1, "mean_absolute_difference_in_changes_between_members_as_percent_of_their_mean_size": 5.0}, "r²SCAN-D4 against ωB97M-V": {"on_each_member's_sign": {"agree": 4, "disagree": 0}, "on_each_pair's_order": {"agree": 6, "disagree": 0}, "mean_difference": -0.0725, "mean_absolute_difference_as_percent_of_the_mean_size": 0.8, "mean_absolute_difference_in_changes_between_members_as_percent_of_their_mean_size": 17.3}, "B2GP-PLYP-D3(BJ) against ωB97M-V": {"on_each_member's_sign": {"agree": 4, "disagree": 0}, "on_each_pair's_order": {"agree": 6, "disagree": 0}, "mean_difference": 0.125, "mean_absolute_difference_as_percent_of_the_mean_size": 1.2, "mean_absolute_difference_in_changes_between_members_as_percent_of_their_mean_size": 17.0}, "CCSD(T) against ωB97M-V": {"on_each_member's_sign": {"agree": 3, "disagree": 0}, "on_each_pair's_order": {"agree": 3, "disagree": 0}, "mean_difference": 0.25, "mean_absolute_difference_as_percent_of_the_mean_size": 2.3, "mean_absolute_difference_in_changes_between_members_as_percent_of_their_mean_size": 32.9}}}, {"quantity": "the threshold at 0 K of dissociative attachment, with the electron on what remains, in eV", "methods_and_checks": ["A threshold is the least energy that an electron has to bring for the parts at rest, with no barrier or resonance calculated, and a negative one means that the step gives out energy. Single points in PySCF, in a triple-zeta basis with diffuse functions (quadruple zeta for CCSD(T)), on ωB97X-D3(BJ) structures, with a shared spin–orbit shift and, unless the value is vertical, zero-point energy. A member may never have been made. Each ion has the lowest form that any start reached. Other isomers weren't searched for, and may lie lower. Thresholds of attachment aren't checked against measurements."], "members": [{"member": "e⁻ + TiCp(OMe) → Ti(OMe)⁻ + Cp (X = Cp)", "ωB97M-V": 3.8, "PBE0-D3(BJ)": 3.89, "r²SCAN-D4": 3.9, "B2GP-PLYP-D3(BJ)": 4.03, "CCSD(T)": 4.02}, {"member": "e⁻ + Ti(C5Me5)(OMe) → Ti(OMe)⁻ + C5Me5 (X = C5Me5, pentamethylcyclopentadienyl)", "ωB97M-V": 3.55, "PBE0-D3(BJ)": 3.65, "r²SCAN-D4": 3.62, "B2GP-PLYP-D3(BJ)": 3.86}, {"member": "e⁻ + TiCl(OMe) → Ti(OMe)⁻ + Cl (X = Cl)", "ωB97M-V": 4.5, "PBE0-D3(BJ)": 4.6, "r²SCAN-D4": 4.74, "B2GP-PLYP-D3(BJ)": 4.67, "CCSD(T)": 4.57}, {"member": "e⁻ + Ti(OMe)2 → Ti(OMe)⁻ + OCH3 (X = OMe, methoxo)", "ωB97M-V": 4.1, "PBE0-D3(BJ)": 4.16, "r²SCAN-D4": 4.27, "B2GP-PLYP-D3(BJ)": 4.42, "CCSD(T)": 4.39}], "agreement": {"margin": 0.05, "all methods": {"on_each_member's_sign": {"agree": 4, "disagree": 0}, "on_each_pair's_order": {"agree": 6, "disagree": 0}}, "PBE0-D3(BJ) against ωB97M-V": {"on_each_member's_sign": {"agree": 4, "disagree": 0}, "on_each_pair's_order": {"agree": 6, "disagree": 0}, "mean_difference": 0.0875, "mean_absolute_difference_as_percent_of_the_mean_size": 2.2, "mean_absolute_difference_in_changes_between_members_as_percent_of_their_mean_size": 4.1}, "r²SCAN-D4 against ωB97M-V": {"on_each_member's_sign": {"agree": 4, "disagree": 0}, "on_each_pair's_order": {"agree": 6, "disagree": 0}, "mean_difference": 0.145, "mean_absolute_difference_as_percent_of_the_mean_size": 3.6, "mean_absolute_difference_in_changes_between_members_as_percent_of_their_mean_size": 18.4}, "B2GP-PLYP-D3(BJ) against ωB97M-V": {"on_each_member's_sign": {"agree": 4, "disagree": 0}, "on_each_pair's_order": {"agree": 6, "disagree": 0}, "mean_difference": 0.258, "mean_absolute_difference_as_percent_of_the_mean_size": 6.5, "mean_absolute_difference_in_changes_between_members_as_percent_of_their_mean_size": 16.8}, "CCSD(T) against ωB97M-V": {"on_each_member's_sign": {"agree": 3, "disagree": 0}, "on_each_pair's_order": {"agree": 3, "disagree": 0}, "mean_difference": 0.193, "mean_absolute_difference_as_percent_of_the_mean_size": 4.7, "mean_absolute_difference_in_changes_between_members_as_percent_of_their_mean_size": 31.4}}}]}